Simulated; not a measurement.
{"formula": "La3RhAg2", "space_group": "Cmmm", "property": "relaxed structure and formation energy", "method": {"name": "r²SCAN", "program": "dft", "known_error": "On alloys and other crystals with few anions or none in our tests, it missed measured formation enthalpies by 0.05 eV per atom and volumes by 1.5% on average. Its competing phases and elements may have used any of our builds. Put on one zero, their energies agreed within 0.13 meV per atom in nine of ten, but about one magnetic run in fifty ended in another state."}, "notes": ["A learned potential took the relaxation's first steps, and DFT finished it. No distortion of lower symmetry was looked for, except any that an order of spins or orbitals brings, so the crystal may be unstable against one.", "The hull is built from a list of measured and predicted phases of these elements, in the same method. Most of those were relaxed by a learned potential and then loosely by DFT, which in a few left the potential's cell as it was.", "In our tests the cohesive energies of 22 transition metals missed by 0.4 eV per atom on average, and a compound carries its elements' errors in proportion.", "The states at the Fermi level are averaged over about 0.1 eV.", "A label such as La1 counts that element's sites, in the structure's order.", "The formation energy is relative to double hcp La, fcc Rh and fcc Ag.", "Our list of phases has no other structure of this formula, so none was compared."], "structure": {"cell": {"a": 5.226, "b": 15.637, "c": 7.589}, "sites": [["La", "4k", 0, 0, 0.2387], ["La", "8n", 0, 0.3205, 0.2249], ["Rh", "4i", 0, 0.1451, 0], ["Ag", "2b", 0.5, 0, 0], ["Ag", "2c", 0.5, 0, 0.5], ["Ag", "4j", 0, 0.1637, 0.5]], "relaxed_in": "r²SCAN", "before_relaxation": {"source": "a calculated one from the Alexandria database", "space_group": "Cmmm", "cell": {"a": 5.235, "b": 15.662, "c": 7.642}, "sites": [["La", "4k", 0, 0, 0.2385], ["La", "8n", 0, 0.3213, 0.2253], ["Rh", "4i", 0, 0.1479, 0], ["Ag", "2b", 0.5, 0, 0], ["Ag", "2c", 0.5, 0, 0.5], ["Ag", "4j", 0, 0.1638, 0.5]]}}, "values": {"formation_energy_eV_per_atom": -0.419, "energy_above_hull_meV_per_atom": 47, "cohesive_energy_eV_per_atom": 4.25, "band_gap_eV": 0.0, "states_at_fermi_level_per_eV_per_atom": 0.86, "unenhanced_sommerfeld_coefficient_mJ_per_K2_per_mol_of_atoms": 2.03, "density_g_per_cm3": 7.88, "volume_Å3_per_atom": 25.84, "magnetic_order": "none", "dimensions_of_bonding": 3, "is_polar": false, "nearest_neighbours_Å": {"La–Rh": 2.9, "La–Ag": 3.18}, "neighbours": {"La1": "2 Rh at 2.90 Å, 6 Ag (2 at 3.18, 2 at 3.24 and 2 at 3.28 Å) and 6 La (1 at 3.62, 4 at 3.84 and 1 at 3.97 Å)", "La2": "3 Rh (2 at 3.17 and 1 at 3.23 Å), 5 Ag at 3.22 to 3.50 Å and 5 La (1 at 3.41, 2 at 3.42 and 2 at 3.84 Å)", "Rh": "8 La (2 at 2.90, 4 at 3.17 and 2 at 3.23 Å) and 2 Ag at 3.46 Å", "Ag1": "8 La (4 at 3.18 and 4 at 3.28 Å), 4 Rh at 3.46 Å and 2 Ag at 3.79 Å", "Ag2": "8 La (4 at 3.28 and 4 at 3.50 Å) and 6 Ag (4 at 3.66 and 2 at 3.79 Å)", "Ag3": "8 La (2 at 3.22, 2 at 3.24 and 4 at 3.35 Å) and 4 Ag (2 at 3.66 and 2 at 3.76 Å)"}, "lowest_mixture_of_other_formulas": [{"formula": "La2RhAg", "space_group": "P2_1/m", "share_of_atoms": 0.667, "formation_energy_eV_per_atom": -0.565, "structure_is_by_analogy": true}, {"formula": "LaAg", "space_group": "Pnma", "share_of_atoms": 0.333, "formation_energy_eV_per_atom": -0.268, "structure_is_by_analogy": true}], "energy_above_that_mixture_meV_per_atom": 47}, "notes_on_the_results": {"notes": ["No lower state came from starting with parallel or opposed spins."]}, "run_times": {"relaxation_and_ground_state": ["The learned potential PET-MAD, first guess at the structure, which DFT may not use (12 atoms): 14 s on 4 vCPUs (AMD EPYC).", "r²SCAN single point, 11 runs (12 atoms): from 17 s (120 k-points, light settings) to 40 s (120 k-points, spin-polarised, light settings) on 4 vCPUs (AMD EPYC), summing to 5.4 min.", "r²SCAN single point, 6 runs: from 14 s (12 atoms, 320 k-points) to 24 s (24 atoms, 60 k-points, spin-polarised, light settings) on 16 vCPUs (AMD EPYC), summing to 1.9 min.", "r²SCAN relaxation, 2 runs (12 atoms, 5 steps): 14 s (144 k-points) and 28 s (320 k-points) on 16 vCPUs (AMD EPYC).", "r²SCAN single point with band energies (12 atoms, 144 k-points, bands at 134 k-points): 24 s on 16 vCPUs (AMD EPYC).", "Together these used 70 vCPU-minutes."]}}